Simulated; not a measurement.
{"formula": "Rb2Tl3Br5", "space_group": "C2/m", "property": "spin–orbit splittings at the band edges", "method": {"name": "r²SCAN with spin–orbit coupling", "program": "dft", "known_error": "In our tests on 11 semiconductors with no atom heavier than tellurium, r²SCAN's split-off energies were typically 5% under the measured ones (in Carrier and Wei, arXiv:cond-mat/0403409), while its gaps are usually too narrow, and its spin splittings have had only one test against measurement (Sakano et al., arXiv:1205.3005)."}, "notes": ["The bands, and so the gap, were made self-consistent with spin–orbit coupling, with no atom moved.", "The crystal has an inversion, which with time reversal keeps every level twofold, so no band's spins are split.", "Coordinates of k are in the reciprocal axes of the conventional cell.", "The remaining notes are on the crystal's structure and ground state.", "Without spin–orbit coupling, the gap in r²SCAN+rVV10 of a halide of Tl or Pb is typically about 10% too narrow.", "With spin–orbit coupling a gap in r²SCAN+rVV10 is usually too narrow, so it needn't be nearer the real one than the gap without."], "structure": {"cell": {"a": 17.311, "b": 4.462, "c": 12.097, "beta": 126.74}, "sites": [["Rb", "4i", 0.1652, 0, 0.7649], ["Tl", "2a", 0, 0, 0], ["Tl", "4i", 0.3885, 0, 0.634], ["Br", "2d", 0, 0.5, 0.5], ["Br", "4i", 0.2133, 0, 0.3025], ["Br", "4i", 0.3947, 0, 0.0761]], "relaxed_in": "r²SCAN+rVV10", "starting_structure": "a calculated one from the Alexandria database"}, "values": {"r²SCAN_gap_without_the_coupling_eV": 2.88, "r²SCAN_gap_with_the_coupling_eV": 2.71, "valence_top_at": "near k = (0, 0.25, 0.5)", "conduction_bottom_at": "zone-boundary point k = (0.5, 0.5, 0)", "valence_spin_splitting_meV": 0, "valence_spin_splitting_coefficient_α_eV_Å": 0, "conduction_spin_splitting_meV": 0, "conduction_spin_splitting_coefficient_α_eV_Å": 0}, "ground_state": {"method": "r²SCAN+rVV10", "program": "dft", "energy_above_hull_meV_per_atom": 51, "magnetic_order": "none"}, "notes_on_the_results": {"notes": ["Without the coupling, neither edge is a threefold level that lies clear of the other bands, so no split-off energy is given."]}, "run_times": {"this_property": ["r²SCAN single point, 2 runs (10 atoms): 11 s (30 k-points) and 26 s (120 k-points) on 4 vCPUs (Intel Xeon).", "r²SCAN single point with band energies, 2 runs (10 atoms, 30 k-points): 8 s (bands at 65 k-points) and 9 s (bands at 53 k-points) on 16 vCPUs (Intel Xeon).", "r²SCAN+SOC single point with band energies (10 atoms, 30 k-points, with a search for the band edges over many further k-points): 15 s on 16 vCPUs (Intel Xeon).", "Together these used 11 vCPU-minutes."]}}